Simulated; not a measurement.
{"formula": "AlP", "space_group": "F-43m", "property": "a dopant's or impurity's charge states, levels and formation energy", "of": {"defect": "interstitial Ta"}, "series": ["Guests between the atoms in AlP (F-43m)", "Ta between the atoms in different crystals"], "results": {"r²SCAN": {"method": {"name": "r²SCAN supercell at one k-point, searched from several starting structures in PBEsol, corrected for its size, and set against HSE06's band edges, with the energies of the states that are stable or nearly so from a larger supercell of 128 atoms", "program": "VASP 6.6.1 for the supercells and the alignment of the band edges, and our DFT code for the host's permittivities, gap in HSE06 and competing phases, with our own scripts for the search, the relaxations and the size correction", "known_error": "As it's run here, against 10 measured levels of interstitials (all in Si or Ge), this method was 0.08 eV off on average, or 7% of the gap (18% at worst), where guessing mid-gap is 27% off. Any that it didn't find in the gap (2) count as at its edge. That passed our mark. As it's run here, against 33 measured levels of 4d and 5d metals on a site (21 in Si or Ge), this method was 0.18 eV off on average, or 14% of the gap (35% at worst), and mostly too high, where guessing mid-gap is 26% off. Any that it didn't find in the gap (5) count as at its edge. That passed our mark. The tests of the method as it's run here weren't blind: the calculation, and our rules for which values count, were refined after results on those cases had been seen, though nothing was fitted to them. Formation energies were checked only for 8 interstitial 3d metals in Si, and were 0.43 eV (16%) from measured ones on average, and mostly too low.", "formation_energies": "They are VASP's, all lowered by 0.03 eV, which is our DFT code's difference from it on single points at a charge of +2, each with its own elements. That is because VASP's PAW files here are lighter."}, "values": {"host_band_gap_in_HSE06_eV": 2.28, "stable_charges": [3, 2, 1, 0], "transition_levels": [{"charges": "+3/+2", "above_valence_band_eV": 0.03, "below_conduction_band_eV": 2.25}, {"charges": "+2/+1", "above_valence_band_eV": 1.32, "below_conduction_band_eV": 0.96}, {"charges": "+1/0", "above_valence_band_eV": 1.83, "below_conduction_band_eV": 0.45}], "formation_energy_with_fermi_level_at_valence_band_top_eV": {"+5": 2.13, "+4": 1.73, "+3": 1.67, "+2": 1.71, "+1": 3.03, "0": 4.86, "-1": 7.2}, "formation_energy_with_fermi_level_in_mid_gap_eV": 3.99, "growth_for_these_energies": {"favours_the_defect": "most", "chemical_potentials_from_elements_at_0_K_eV": {"Ta": -0.79}, "in_equilibrium_with": ["solid TaAl₃ from the Materials Project", "solid TaP from the Materials Project"]}, "unpaired_electrons": {"+3": 2, "+2": 3, "+1": 2, "0": 1}, "capture_of_a_carrier": {"charge_before": 1, "captures": "hole", "zero_phonon_line_eV": 1.32, "relaxation_energy_eV": 0.19, "mean_phonon_energy_meV": 46, "huang_rhys_factor": 4.1, "classical_barrier_to_nonradiative_capture_eV": 1.71, "emission_peak_if_radiative_eV": 1.13, "emission_width_at_300_K_eV": 0.26}}, "bader_charges": {"method": "Bader's partition of r²SCAN's density in our DFT code, on VASP's structures and spins, in units of e. They are usually much smaller than formal charges.", "by_the_cell's_charge": {"+3": {"guest": 1.1, "nearest_neighbours": [{"element": "Al", "count": 4, "mean_charge": 2.19, "in_the_perfect_crystal": 2.21}, {"element": "P", "count": 6, "mean_charge": -2.05, "in_the_perfect_crystal": -2.21}]}, "+2": {"guest": 0.79, "nearest_neighbours": [{"element": "Al", "count": 4, "mean_charge": 2.2, "in_the_perfect_crystal": 2.21}, {"element": "P", "count": 6, "mean_charge": -2.11, "in_the_perfect_crystal": -2.21}]}, "+1": {"guest": 0.45, "nearest_neighbours": [{"element": "Al", "count": 4, "mean_charge": 2.19, "in_the_perfect_crystal": 2.21}, {"element": "P", "count": 6, "mean_charge": -2.15, "in_the_perfect_crystal": -2.21}]}, "0": {"guest": 0.16, "nearest_neighbours": [{"element": "Al", "count": 4, "mean_charge": 2.19, "in_the_perfect_crystal": 2.21}, {"element": "P", "count": 6, "mean_charge": -2.19, "in_the_perfect_crystal": -2.21}]}}}, "second_code": {"method": "Our DFT code repeated the stable states in r²SCAN as single points on VASP's structures and spins, with its own PAW files and its own energies of the elements. It then searched each for a lower electronic state, with the spin free and the atoms held. The structures, the band edges, any change in a larger supercell and any hydrogen-like estimate are taken from the first calculation, so those aren't checked.", "levels_above_valence_band": {"(+3/+2)": {"VASP_eV": 0.03, "dft_eV": 0.03, "difference_as_percent_of_the_gap": 0.1}, "(+2/+1)": {"VASP_eV": 1.32, "dft_eV": 1.32, "difference_as_percent_of_the_gap": 0.0}, "(+1/0)": {"VASP_eV": 1.83, "dft_eV": 1.82, "difference_as_percent_of_the_gap": -0.3}}, "formation_energy_from_the_elements_in_mid_gap": {"VASP_eV": 3.23, "dft_eV": 3.2, "difference_as_percent": -1.1}, "search_by_charge": {"+3": "It found no state more than 0.05 eV lower.", "+2": "It found no state more than 0.05 eV lower.", "+1": "It found no state more than 0.05 eV lower.", "0": "It found no state more than 0.05 eV lower."}}}, "HSE06": {"method": {"name": "HSE06 supercell at one k-point, with the atoms relaxed from where r²SCAN left them after a search in PBEsol, and corrected for its size, with r²SCAN's changes of energy in a larger supercell of 128 atoms", "program": "Our DFT code, after the semilocal runs in VASP 6.6.1, with our own scripts for the search, the relaxations and the size correction", "known_error": "As it's run here, against 9 measured levels of interstitials (all in Si or Ge), this method was 0.13 eV off on average, or 12% of the gap (28% at worst), where guessing mid-gap is 26% off. Any that it didn't find in the gap (2) count as at its edge. That missed our pass mark, since it lacked over a fifth of the levels. It gave no value for 1 more. As it's run here, against 33 measured levels of 4d and 5d metals on a site (21 in Si or Ge), this method was 0.12 eV off on average, or 10% of the gap (32% at worst), and mostly too high, where guessing mid-gap is 26% off. Any that it didn't find in the gap (6) count as at its edge. That passed our mark. The tests of the method as it's run here weren't blind: the calculation, and our rules for which values count, were refined after results on those cases had been seen, though nothing was fitted to them."}, "values": {"host_band_gap_eV": 2.28, "stable_charges": [2, 1, 0], "transition_levels": [{"charges": "+2/+1", "above_valence_band_eV": 1.31, "below_conduction_band_eV": 0.97}, {"charges": "+1/0", "above_valence_band_eV": 1.82, "below_conduction_band_eV": 0.46}], "capture_of_a_carrier": {"charge_before": 1, "captures": "hole", "zero_phonon_line_eV": 1.31, "relaxation_energy_eV": 0.19, "mean_phonon_energy_meV": 47, "huang_rhys_factor": 4.0, "classical_barrier_to_nonradiative_capture_eV": 1.68, "emission_peak_if_radiative_eV": 1.12, "emission_width_at_300_K_eV": 0.26}}}, "DD-RSH-CAM": {"method": {"name": "DD-RSH-CAM supercell at one k-point, with the atoms relaxed from where r²SCAN left them after a search in PBEsol, and corrected for its size, with r²SCAN's changes of energy in a larger supercell of 128 atoms", "program": "Our DFT code, after the semilocal runs in VASP 6.6.1, with our own scripts for the search, the relaxations and the size correction", "known_error": "As it's run here, against 9 measured levels of interstitials (all in Si or Ge), this method was 0.23 eV off on average, or 20% of the gap (54% at worst), and mostly too high, where guessing mid-gap is 26% off. Any that it didn't find in the gap (2) count as at its edge. That missed our pass mark, since it lacked over a fifth of the levels. It gave no value for 1 more. As it's run here, against 31 measured levels of 4d and 5d metals on a site (21 in Si or Ge), this method was 0.17 eV off on average, or 13% of the gap (32% at worst), and mostly too high, where guessing mid-gap is 25% off. Any that it didn't find in the gap (6) count as at its edge. That passed our mark. It gave no value for 2 more. The tests of the method as it's run here weren't blind: the calculation, and our rules for which values count, were refined after results on those cases had been seen, though nothing was fitted to them."}, "values": {"host_band_gap_eV": 2.49, "stable_charges": [3, 2, 1, 0, -1], "transition_levels": [{"charges": "+3/+2", "above_valence_band_eV": 0.04, "below_conduction_band_eV": 2.45}, {"charges": "+2/+1", "above_valence_band_eV": 1.44, "below_conduction_band_eV": 1.05}, {"charges": "+1/0", "above_valence_band_eV": 1.94, "below_conduction_band_eV": 0.55}, {"charges": "0/-1", "above_valence_band_eV": 2.44, "below_conduction_band_eV": 0.05}], "capture_of_a_carrier": {"charge_before": 1, "captures": "hole", "zero_phonon_line_eV": 1.44, "relaxation_energy_eV": 0.19, "mean_phonon_energy_meV": 47, "huang_rhys_factor": 4.0, "classical_barrier_to_nonradiative_capture_eV": 2.11, "emission_peak_if_radiative_eV": 1.25, "emission_width_at_300_K_eV": 0.26}}}}, "agreement": "The functionals r²SCAN, HSE06 and DD-RSH-CAM agree that this defect can turn positive (a donor level), but not on whether it can also turn negative (an acceptor level): in r²SCAN it is stable at a charge of +3, +2, +1 and 0; in HSE06 at +2, +1 and 0; in DD-RSH-CAM at +3, +2, +1, 0 and −1. A level counts here however deep it is, and needn't dope the crystal. Of the levels that can be compared, (+1/0) differs most: r²SCAN, HSE06 and DD-RSH-CAM put it 80%, 80% and 78% of the way up their gaps, and differ by 2% of the gap. These results aren't independent: the hybrids start from r²SCAN's structures and spins, or from each other's, and try no other charge, and r²SCAN takes HSE06's band edges.", "formation_energy_from_the_elements_in_mid_gap": {"about": "The guest comes from its element at 0 K, and any atom that it replaces returns to its own, so no compound limits their chemical potentials. The Fermi level is in the middle of HSE06's gap, and each method has its own lowest charge there. The elements have r²SCAN's structures and magnetic orders in each method, but for weak moments and moves worth under 0.05 eV, and any change that r²SCAN found in a larger supercell is added in each. Unless it's noted otherwise, the r²SCAN and rev-vdW-DF2 values are VASP's, shifted by our DFT code's difference from it on single points in r²SCAN. The HSE06 value comes from the same code and supercells as its levels, with no dispersion forces. The rev-vdW-DF2 value comes from single points in VASP on r²SCAN's structures and spins, at each charge within 0.5 eV of the lowest in r²SCAN. HSE06's and rev-vdW-DF2's formation energies haven't been checked against measurements. HSE06's value rests on elemental Ta, and a hybrid is poorly suited to a metal with partly filled d bands.", "r²SCAN": {"program": "VASP, shifted towards our DFT code", "charge": 2, "energy_eV": 3.2}, "HSE06": {"program": "our DFT code", "charge": 2, "energy_eV": 3.16, "by_charge_with_fermi_level_at_valence_band_top_eV": {"+2": 0.88, "+1": 2.19, "0": 4.01}}, "rev-vdW-DF2": {"program": "VASP, shifted towards our DFT code", "charge": 2, "energy_eV": 3.53}, "agreement": {"on_the_sign": "they agree", "spread_eV": 0.37, "spread_as_percent_of_the_mean_size": 11}}, "explaining_quantities": {"about": "These are for the first supercell, and the charges that came out stable, except those whose energy is only an estimate. Each functional relaxes from the last one's structure, and stops once it's predicted to gain under 8 meV more (16 in r²SCAN, after its first step), so distances may be a few hundredths of an Å off its own minimum, or still the last one's. One k-point can split bonds that should be equal, by as much as 6% for a soft centre in a narrow gap, and so a splitting of that size doesn't show a real distortion. A guest's move off its site may be false too. Orbitals are Kohn–Sham ones at the supercell's one k-point, which misses the band edges, and count from that functional's own valence-band top with no correction for the cell's charge, so they aren't transition levels. The nearest atoms needn't all be bonded.", "host_band_edges_on_r²SCAN's_structure_with_the_mean_potentials_aligned": {"r²SCAN": {"valence_band_top_eV": 0.0, "conduction_band_bottom_eV": 1.93}, "HSE06": {"valence_band_top_eV": -0.3, "conduction_band_bottom_eV": 1.98}}, "host_static_permittivity_in_r²SCAN_principal_values": [9.5, 9.5, 9.5], "r²SCAN": {"moments_and_shares": "within VASP's atomic spheres", "by_charge": {"+3": {"nearest_atoms_Å": {"P": [2.59, 2.7, 2.71, 2.71, 2.72, 2.74], "Al": [2.62, 2.63, 2.65, 2.65]}, "largest_move_of_a_host_atom_Å": 0.32, "the_cell's_moment_μB": 2, "moment_on_the_guest_μB": 1.04, "highest_filled_orbital": {"eV": 0.09, "percent_on_the_guest": 62}, "lowest_empty_orbital": {"eV": 0.65, "percent_on_the_guest": 67}}, "+2": {"nearest_atoms_Å": {"Al": [2.6, 2.6, 2.61, 2.61], "P": [2.7, 2.71, 2.71, 2.71, 2.71, 2.72]}, "largest_move_of_a_host_atom_Å": 0.24, "the_cell's_moment_μB": 3, "moment_on_the_guest_μB": 1.46, "highest_filled_orbital": {"eV": 0.43, "percent_on_the_guest": 64}, "lowest_empty_orbital": {"eV": 1.61, "percent_on_the_guest": 68}}, "+1": {"nearest_atoms_Å": {"Al": [2.53, 2.58, 2.6, 2.6], "P": [2.69, 2.69, 2.72, 2.72, 2.74, 2.75]}, "largest_move_of_a_host_atom_Å": 0.22, "the_cell's_moment_μB": 2, "moment_on_the_guest_μB": 0.96, "highest_filled_orbital": {"eV": 1.33, "percent_on_the_guest": 68}, "lowest_empty_orbital": {"eV": 1.82, "percent_on_the_guest": 68}}, "0": {"nearest_atoms_Å": {"Al": [2.51, 2.52, 2.59, 2.59], "P": [2.67, 2.72, 2.73, 2.73, 2.74, 2.75]}, "largest_move_of_a_host_atom_Å": 0.22, "the_cell's_moment_μB": 1, "moment_on_the_guest_μB": 0.48, "highest_filled_orbital": {"eV": 1.54, "percent_on_the_guest": 67}, "lowest_empty_orbital": {"eV": 2.07, "percent_on_the_guest": 65}}}}, "HSE06": {"moments_and_shares": "Hirshfeld's and Voronoi's, in our DFT code", "by_charge": {"+2": {"nearest_atoms_Å": {"Al": [2.61, 2.62, 2.62, 2.62], "P": [2.69, 2.7, 2.7, 2.7, 2.7, 2.71]}, "largest_move_of_a_host_atom_Å": 0.25, "the_cell's_moment_μB": 3, "moment_on_the_guest_μB": 1.65, "highest_filled_orbital": {"eV": 0.45, "percent_on_the_guest": 39}, "lowest_empty_orbital": {"eV": 2.12, "percent_on_the_guest": 32}}, "+1": {"nearest_atoms_Å": {"Al": [2.53, 2.6, 2.6, 2.61], "P": [2.69, 2.69, 2.7, 2.71, 2.73, 2.74]}, "largest_move_of_a_host_atom_Å": 0.23, "the_cell's_moment_μB": 2, "moment_on_the_guest_μB": 1.09, "highest_filled_orbital": {"eV": 1.39, "percent_on_the_guest": 37}, "lowest_empty_orbital": {"eV": 2.34, "percent_on_the_guest": 31}}, "0": {"no_atom_moved_in_this_functional": true, "nearest_atoms_Å": {"Al": [2.51, 2.52, 2.59, 2.59], "P": [2.67, 2.72, 2.73, 2.73, 2.74, 2.75]}, "largest_move_of_a_host_atom_Å": 0.22, "the_cell's_moment_μB": 1, "moment_on_the_guest_μB": 0.54, "highest_filled_orbital": {"eV": 1.62, "percent_on_the_guest": 35}, "lowest_empty_orbital": {"eV": 2.56, "percent_on_the_guest": 27}}}}, "DD-RSH-CAM": {"moments_and_shares": "Hirshfeld's and Voronoi's, in our DFT code", "by_charge": {"+3": {"nearest_atoms_Å": {"P": [2.58, 2.69, 2.7, 2.7, 2.71, 2.73], "Al": [2.64, 2.64, 2.66, 2.66]}, "largest_move_of_a_host_atom_Å": 0.33, "the_cell's_moment_μB": 2, "moment_on_the_guest_μB": 1.19, "highest_filled_orbital": {"eV": 0.0, "percent_on_the_guest": 36}, "lowest_empty_orbital": {"eV": 1.39, "percent_on_the_guest": 40}}, "+2": {"nearest_atoms_Å": {"Al": [2.61, 2.62, 2.62, 2.62], "P": [2.7, 2.7, 2.7, 2.7, 2.7, 2.71]}, "largest_move_of_a_host_atom_Å": 0.25, "the_cell's_moment_μB": 3, "moment_on_the_guest_μB": 1.67, "highest_filled_orbital": {"eV": 0.37, "percent_on_the_guest": 38}, "lowest_empty_orbital": {"eV": 2.37, "percent_on_the_guest": 30}}, "+1": {"nearest_atoms_Å": {"Al": [2.53, 2.6, 2.61, 2.61], "P": [2.69, 2.69, 2.7, 2.71, 2.73, 2.74]}, "largest_move_of_a_host_atom_Å": 0.24, "the_cell's_moment_μB": 2, "moment_on_the_guest_μB": 1.11, "highest_filled_orbital": {"eV": 1.38, "percent_on_the_guest": 37}, "lowest_empty_orbital": {"eV": 2.57, "percent_on_the_guest": 30}}, "0": {"nearest_atoms_Å": {"Al": [2.52, 2.52, 2.6, 2.6], "P": [2.66, 2.72, 2.72, 2.72, 2.73, 2.73]}, "largest_move_of_a_host_atom_Å": 0.23, "the_cell's_moment_μB": 1, "moment_on_the_guest_μB": 0.56, "highest_filled_orbital": {"eV": 1.6, "percent_on_the_guest": 34}, "lowest_empty_orbital": {"eV": 2.79, "percent_on_the_guest": 26}}, "-1": {"no_atom_moved_in_this_functional": true, "nearest_atoms_Å": {"Al": [2.5, 2.51, 2.55, 2.55], "P": [2.72, 2.72, 2.72, 2.72, 2.73, 2.74]}, "largest_move_of_a_host_atom_Å": 0.17, "the_cell's_moment_μB": 0, "highest_filled_orbital": {"eV": 1.81, "percent_on_the_guest": 35}, "lowest_empty_orbital": {"eV": 3.14, "percent_on_the_guest": 2}}}}}, "structure": {"host": {"relaxed_in": "r²SCAN", "relaxed_by": "our DFT code", "cell": {"a": 5.478}, "sites": [["Al", "4a", 0, 0, 0], ["P", "4c", 0.25, 0.25, 0.25]], "starting_structure": "a measured one from the Crystallography Open Database"}, "defect_in_r²SCAN": {"supercell_vectors_Å": [[-8.218, 0.0, 8.218], [0.0, 8.218, 8.218], [-8.218, 8.218, 0.0]], "the_16_nearest_atoms_from_the_guest_by_charge_Å": {"+3": [["P", 0.0, -2.59, 0.0], ["Al", 1.51, 1.55, 1.49], ["Al", -1.5, 1.55, -1.5], ["Al", 1.59, -1.42, -1.58], ["Al", -1.59, -1.42, 1.57], ["P", -0.02, 0.04, 2.7], ["P", 0.02, 0.04, -2.71], ["P", -2.71, 0.04, 0.02], ["P", 2.72, 0.04, -0.02], ["P", 0.0, 2.74, 0.0], ["Al", -1.39, -4.05, -1.39], ["Al", 1.4, -4.05, 1.39], ["Al", 1.4, -1.35, 4.12], ["Al", -1.39, -1.35, -4.12], ["Al", -4.12, -1.35, -1.39], ["Al", 4.13, -1.35, 1.39]], "+2": [["Al", -1.5, 1.5, -1.51], ["Al", 1.51, 1.5, 1.51], ["Al", -1.5, -1.52, 1.51], ["Al", 1.5, -1.52, -1.5], ["P", 0.0, 2.7, 0.0], ["P", -2.71, -0.01, 0.01], ["P", 0.01, -0.01, -2.71], ["P", 2.71, -0.01, -0.01], ["P", -0.01, -0.01, 2.71], ["P", 0.0, -2.72, 0.0], ["Al", 1.39, 4.1, -1.38], ["Al", -1.38, 4.1, 1.39], ["Al", -4.11, 1.37, 1.39], ["Al", 4.11, 1.38, -1.39], ["Al", 1.39, 1.38, -4.11], ["Al", -1.39, 1.38, 4.11]], "+1": [["Al", -1.49, 1.42, -1.48], ["Al", 1.51, 1.45, 1.51], ["Al", -1.53, -1.47, 1.5], ["Al", 1.51, -1.47, -1.53], ["P", 0.0, -2.69, 0.0], ["P", 0.02, 2.69, 0.02], ["P", 2.72, -0.01, -0.01], ["P", -0.01, 0.0, 2.72], ["P", 0.03, -0.01, -2.74], ["P", -2.75, 0.0, 0.03], ["Al", 1.38, 4.07, -1.37], ["Al", -1.37, 4.07, 1.38], ["Al", -1.37, -4.1, -1.37], ["Al", 1.38, -4.1, 1.38], ["Al", 4.1, 1.36, -1.39], ["Al", -1.39, 1.36, 4.11]], "0": [["Al", -1.46, 1.45, -1.44], ["Al", 1.46, 1.46, 1.44], ["Al", 1.52, -1.45, -1.51], ["Al", -1.52, -1.46, 1.51], ["P", 0.0, -2.67, 0.0], ["P", -0.03, 0.0, 2.72], ["P", 0.03, 0.0, -2.73], ["P", -2.73, 0.0, 0.03], ["P", 2.74, 0.0, -0.03], ["P", 0.0, 2.75, 0.0], ["Al", 1.37, -4.08, 1.36], ["Al", -1.37, -4.08, -1.36], ["Al", 1.36, -1.37, 4.09], ["Al", -1.35, -1.37, -4.09], ["Al", 1.38, 4.09, -1.37], ["Al", -1.37, 4.09, 1.37]]}}}, "notes": {"on all the methods": ["Charges from +5 to −1 were calculated, in a supercell of 54 atoms whose images lie 11.6 Å apart. There, at one mean-value k-point, away from Γ, VASP relaxed 104 defect structures with PBEsol, and then, with r²SCAN, the best at each charge that the defect held. A relaxation stops, often at its first step in the second functional, once it is predicted to gain under 4 meV more in the first or 8 meV in the second (16 after its first step), and that gain is counted. One that runs out of steps may have up to 50 meV left. The size correction (after Kumagai and Oba) uses a static permittivity of 9.5. Of the structures in PBEsol, 72 began from random places, at charges of +4, +3, +2, +1, 0 and −1. Where PBEsol left other forms near the best there, the lowest few were relaxed in r²SCAN too. Last, six in PBEsol began from the best structure of a nearby charge. That stage found no clearly lower state that is counted.", "Only its likeliest places and some random ones were calculated, so a lower one may have been missed.", "A guest that takes a host atom's site, and leaves that atom between the others, can count as this defect too, but the search often misses such forms. The values aren't compared with those of the two as separate defects, which may cost less.", "Only the nearest neighbours are listed, so longer bonds may be left out.", "Every value leaves out spin–orbit coupling, which in r²SCAN narrows the host's gap by 0.02 eV (1%). It is strong in the 5d shell of Ta, so any level or spin that involves that shell is less sure.", "The host was relaxed with its symmetry kept. On a coarser k-mesh that both codes took, VASP's gap with the supercell's PAW files differs from our DFT code's in HSE06 by +0.004 eV (+0.2%), and in DD-RSH-CAM by +0.014 eV (+0.6%).", "DD-RSH-CAM's share of exact exchange comes from the electronic permittivity in r²SCAN, and wasn't made self-consistent. Fitted to the screening in the random-phase approximation on r²SCAN's bands, its inverse range is 1.23 Å⁻¹.", "The search can still miss a lower structure. In 91 settled defects of a random sample, twelve further random starting structures at each charge that they held lowered the least energy at some Fermi level by over 0.1 eV in 11, in r²SCAN's first supercell. The median of those falls was 0.4 eV (17% of the gap), and the largest 1.9 eV. Counting unstable charges too, 27 of 424 states fell by over 0.1 eV. This record's values include no such further random structures.", "To scale any error here, 0.1 eV is 4.4% of this crystal's gap in HSE06. The tests and other runs of ours that the methods' notes cite mostly used earlier builds of the programs."], "on r²SCAN": ["Aligned by the mean electrostatic potential, HSE06's valence-band top lies 0.30 eV below r²SCAN's, and its conduction-band bottom 0.05 eV above r²SCAN's, whose gap is 1.93 eV with the supercell's settings. Unless it is said below, a deep level stays put while those edges move, so its depth changes by that edge's shift.", "With r²SCAN, VASP also relaxed the states that are stable or nearly so in a larger supercell, of 128 atoms whose images lie 15.5 Å apart, and corrected them likewise. That changed their energies by −0.19 eV at +4, −0.14 eV at +3, −0.09 eV at +2, −0.02 eV at +1, 0.00 eV at 0 and −0.06 eV at −1. The results include those changes, while the structures and the relaxation that follows a capture are the first cell's. Any other charge takes the change of the nearest one that was repeated. Counting from the valence-band top, the first cell alone gave (+2/+1) at 1.25 eV; (+1/0) at 1.81 eV.", "No negative state was found to be stable in the gap (though the crossing (0/−1) lies only 0.06 eV inside the conduction band).", "At a charge of +3, with two unpaired electrons and 83% of the atoms' spin on one Ta, it has 6 P at 2.59 to 2.74 Å and 4 Al at 2.64 Å. At a charge of +2, with three unpaired electrons and 83% of the atoms' spin on one Ta, it has 4 Al at 2.61 Å and 6 P at 2.71 Å. At a charge of +1, with two unpaired electrons and 82% of the atoms' spin on one Ta, it has 4 Al at 2.53 to 2.60 Å and 6 P at 2.69 to 2.75 Å. At a charge of 0, with one unpaired electron and 77% of the atoms' spin on one Ta, it has 4 Al at 2.51 to 2.59 Å and 6 P at 2.67 to 2.75 Å.", "At a charge of +5 it or the atoms near it can rearrange, but the best such structure that was found misses being stable by 0.46 eV where it comes nearest: it has 4 P at 2.36 Å.", "From its element at 0 K, whatever else that would form, it costs 0.79 eV less.", "At a charge of +1 the defect can capture a hole from the valence-band top, which frees 1.32 eV. The atoms then move, by 1.0 amu^½ Å in mass-weighted distance, and give 0.19 eV to phonons, so the emission peaks at 1.13 eV. Of that relaxation, 0.07 eV is the correction for the cell's size, mostly for the ions' polarisation beyond it. The motion and its forces are only those within the cell. By the forces that set off that motion, the phonons' mean energy is 46 meV, and so the Huang–Rhys factor is 4.1. That makes the band 0.22 eV wide at half its height in the cold, and 0.26 eV at 300 K. The two states' parabolas cross 1.7 eV up, which is the classical barrier to capture without light. Any error in HSE06's gap passes into these energies. Stiff modes rule the phonons' mean energy, so the Huang–Rhys factor is a lower bound. This isn't the light of a transition within Ta's own d or f shells, which wasn't calculated. In our tests of an earlier version of this method in GaN, emission peaks were 0.15 to 0.9 eV too low, or 4 to 26% of its gap.", "Where Ta has a partly filled d or f shell, its levels are less sure, since r²SCAN misplaces such a shell. That near the valence-band top, and at so high a charge, (+3/+2) may not lie in the gap at all, given the error of the correction for the cell's size.", "At a charge of +4, where it isn't stable, the last carriers may be the band's own, which only so small a cell holds near the defect. The size correction reaches 5.5 eV in the first supercell, so the energy at a charge of +5, +4 and +3 is less sure. The level (+3/+2) lies inside r²SCAN's own valence band, and would leave the gap if it moved with that edge to HSE06's.", "The chemical potentials rest on energies at 0 K in r²SCAN, by our DFT code, of the elements, the host and any competing phases, each relaxed within its symmetry and searched for lower magnetic states in small cells. Those phases were picked from lists of known and predicted crystals by earlier calculations and learned potentials' estimates, so one may have been missed. Unmeasured cells that seem to be only the host with a little of the guest weren't counted."], "on HSE06": ["Our DFT code then relaxed the perfect cell and seven of the defect's structures in HSE06, on the same lattice. The perfect cell's atoms hardly moved. The valence-band top is the perfect cell's highest level, moved by HSE06's step from its k-point to the true top, and the gap of 2.3 eV is HSE06's by our DFT code.", "At each structure's end our DFT code searched for a lower electronic state, with the net spin free. The atoms were held in that search, so it can miss a state that is lower only once they have moved. For the states that count it found none more than 0.03 eV lower.", "With r²SCAN, VASP also relaxed the states that are stable or nearly so in a larger supercell, of 128 atoms whose images lie 15.5 Å apart, and corrected them likewise. That changed their energies by −0.19 eV at +4, −0.14 eV at +3, −0.09 eV at +2, −0.02 eV at +1, 0.00 eV at 0 and −0.06 eV at −1. HSE06 wasn't run in that cell, and its energies at those charges are given the same changes. Any other charge takes the change of the nearest one that was repeated.", "As the Fermi level rises through the gap, the defect's charge goes from +2 to +1, then 0. (+2/+1) lies 1.31 eV above the valence-band top and 0.97 eV below the conduction-band bottom. (+1/0) lies 1.82 eV above the valence-band top and 0.46 eV below the conduction-band bottom. No negative state was found to be stable in the gap (though the crossing (0/−1) lies only 0.05 eV inside the conduction band).", "Counting from the valence-band top, the study from r²SCAN's energies, in the same gap, has (+3/+2) at 0.03 eV; (+2/+1) at 1.32 eV; (+1/0) at 1.83 eV.", "At a charge of +2, with three unpaired electrons and 55% of the atoms' spin on one Ta, it has 4 Al at 2.62 Å and 6 P at 2.70 Å. At a charge of +1, with two unpaired electrons and 54% of the atoms' spin on one Ta, it has 4 Al at 2.53 to 2.61 Å and 6 P at 2.69 to 2.74 Å. At a charge of 0, with one unpaired electron and 54% of the atoms' spin on one Ta, it has 4 Al at 2.51 to 2.59 Å and 6 P at 2.67 to 2.75 Å.", "At a charge of +5 it can rearrange, but the best such structure that was found misses being stable by 0.60 eV where it comes nearest: it has 4 P at 2.37 Å.", "The defect's own relaxation in HSE06 gained 0.01 eV at +5, 0.00 eV at +4, 0.00 eV at +3, 0.00 eV at +2, 0.00 eV at +1, 0.00 eV at 0 and 0.00 eV at −1.", "At a charge of +1 the defect can capture a hole from the valence-band top, which frees 1.31 eV. The atoms then move, by 1.0 amu^½ Å in mass-weighted distance, and give 0.19 eV to phonons, so the emission peaks at 1.12 eV. Of that relaxation, 0.07 eV is the correction for the cell's size, mostly for the ions' polarisation beyond it. The motion and its forces are only those within the cell. By the forces that set off that motion, the phonons' mean energy is 47 meV, and so the Huang–Rhys factor is 4.0. That makes the band 0.22 eV wide at half its height in the cold, and 0.26 eV at 300 K. The two states' parabolas cross 1.7 eV up, which is the classical barrier to capture without light. Any error in HSE06's gap passes into these energies. Stiff modes rule the phonons' mean energy, so the Huang–Rhys factor is a lower bound. This isn't the light of a transition within Ta's own d or f shells, which wasn't calculated. This hybrid's light, as it's calculated here, wasn't checked against measurement.", "Where Ta has a partly filled d or f shell, its levels are less sure, since its starting structures and spins come from semilocal functionals, and a hybrid too can misplace such a shell."], "on DD-RSH-CAM": ["Our DFT code then relaxed the perfect cell and seven of the defect's structures in DD-RSH-CAM, on the same lattice. The perfect cell's atoms hardly moved. The valence-band top is the perfect cell's highest level, moved by DD-RSH-CAM's step from its k-point to the true top, and the gap of 2.5 eV is DD-RSH-CAM's by our DFT code. DD-RSH-CAM's share of exact exchange falls from 100% at short range to 14% at long range, which is the inverse of the crystal's electronic permittivity, and is half way between at 0.4 Å.", "At each structure's end our DFT code searched for a lower electronic state, with the net spin free. The atoms were held in that search, so it can miss a state that is lower only once they have moved. For the states that count it found none more than 0.03 eV lower.", "With r²SCAN, VASP also relaxed the states that are stable or nearly so in a larger supercell, of 128 atoms whose images lie 15.5 Å apart, and corrected them likewise. That changed their energies by −0.19 eV at +4, −0.14 eV at +3, −0.09 eV at +2, −0.02 eV at +1, 0.00 eV at 0 and −0.06 eV at −1. DD-RSH-CAM wasn't run in that cell, and its energies at those charges are given the same changes. Any other charge takes the change of the nearest one that was repeated.", "As the Fermi level rises through the gap, the defect's charge goes from +3 to +2, then +1, then 0, then −1. (+3/+2) lies 0.04 eV above the valence-band top and 2.45 eV below the conduction-band bottom. (+2/+1) lies 1.44 eV above the valence-band top and 1.05 eV below the conduction-band bottom. (+1/0) lies 1.94 eV above the valence-band top and 0.55 eV below the conduction-band bottom. (0/−1) lies 2.44 eV above the valence-band top and 0.05 eV below the conduction-band bottom.", "Counting from the valence-band top, the study from r²SCAN's energies, in HSE06's gap of 2.3 eV, has (+3/+2) at 0.03 eV; (+2/+1) at 1.32 eV; (+1/0) at 1.83 eV. That puts (+3/+2) 2.25 eV, (+2/+1) 0.96 eV and (+1/0) 0.45 eV below HSE06's conduction-band bottom.", "At a charge of +3, with two unpaired electrons and 59% of the atoms' spin on one Ta, it has 6 P at 2.58 to 2.73 Å and 4 Al at 2.65 Å. At a charge of +2, with three unpaired electrons and 56% of the atoms' spin on one Ta, it has 4 Al at 2.62 Å and 6 P at 2.70 Å. At a charge of +1, with two unpaired electrons and 55% of the atoms' spin on one Ta, it has 4 Al at 2.53 to 2.61 Å and 6 P at 2.69 to 2.74 Å. At a charge of 0, with one unpaired electron and 55% of the atoms' spin on one Ta, it has 4 Al at 2.52 to 2.60 Å and 6 P at 2.66 to 2.73 Å. At a charge of −1, it has 4 Al at 2.50 to 2.55 Å and 6 P at 2.73 Å.", "At a charge of +5 it can rearrange, but the best such structure that was found misses being stable by 0.40 eV where it comes nearest: it has 4 P at 2.37 Å.", "The defect's own relaxation in DD-RSH-CAM gained 0.01 eV at +5, 0.01 eV at +4, 0.00 eV at +3, 0.00 eV at +2, 0.01 eV at +1, 0.00 eV at 0 and 0.00 eV at −1.", "At a charge of +1 the defect can capture a hole from the valence-band top, which frees 1.44 eV. The atoms then move, by 1.0 amu^½ Å in mass-weighted distance, and give 0.19 eV to phonons, so the emission peaks at 1.25 eV. Of that relaxation, 0.07 eV is the correction for the cell's size, mostly for the ions' polarisation beyond it. The motion and its forces are only those within the cell. By the forces that set off that motion, the phonons' mean energy is 47 meV, and so the Huang–Rhys factor is 4.0. That makes the band 0.22 eV wide at half its height in the cold, and 0.26 eV at 300 K. The two states' parabolas cross 2.1 eV up, which is the classical barrier to capture without light. Any error in DD-RSH-CAM's gap passes into these energies. Stiff modes rule the phonons' mean energy, so the Huang–Rhys factor is a lower bound. This isn't the light of a transition within Ta's own d or f shells, which wasn't calculated. This hybrid's light, as it's calculated here, wasn't checked against measurement.", "Where Ta has a partly filled d or f shell, its levels are less sure, since its starting structures and spins come from semilocal functionals, and a hybrid too can misplace such a shell. That near the valence-band top, and at so high a charge, (+3/+2) may not lie in the gap at all, given the error of the correction for the cell's size.", "The level (0/−1) lies so near the conduction-band bottom that the charge −1 may not be stable."]}, "run_times": ["HSE06 single point, with a search for lower states, in our DFT code, 2 runs (54 to 55 atoms): 66 to 84 s each on 8 vCPUs (AMD EPYC).", "HSE06 relaxation, with a search for lower states, in our DFT code, 8 runs (54 to 55 atoms): 26 to 739 s each on 8 vCPUs (AMD EPYC, Intel Xeon).", "HSE06 band edges of the host in our DFT code (2 atoms): 4 s on 16 vCPUs (AMD EPYC).", "DD-RSH-CAM single point, with a search for lower states, in our DFT code, 2 runs (54 to 55 atoms): 87 to 96 s each on 8 vCPUs (AMD EPYC).", "DD-RSH-CAM relaxation, with a search for lower states, in our DFT code, 8 runs (54 to 55 atoms): 34 to 612 s each on 8 vCPUs (AMD EPYC, Intel Xeon).", "DD-RSH-CAM band edges of the host in our DFT code (2 atoms): 5 s on 16 vCPUs (AMD EPYC).", "HSE06 single point of a reference in our DFT code (1 atoms): 13 s on 8 vCPUs (AMD EPYC).", "r²SCAN single point, with a search for lower states, in our DFT code, 5 runs (54 to 55 atoms): 22 to 95 s each on 8 vCPUs (AMD EPYC, Intel Xeon).", "r²SCAN single point of a reference in our DFT code (1 atoms): 4 s on 8 vCPUs (AMD EPYC)."]}